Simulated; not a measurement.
{"formula": "La2YPt3Ge4", "space_group": "P-4m2", "property": "electric field gradients and quadrupole couplings", "method": {"name": "r²SCAN", "program": "dft", "known_error": "These runs use's own PAW data, which differ from the ground state's."}, "notes": ["The gradients are for atoms at rest. Vzz is the tensor's principal value of largest size. A coupling is the size of eQVzz/h, for the isotope's tabulated quadrupole moment Q (Stone, IAEA, INDC(NDS)-0833, 2021). A site's number counts its element's sites in the structure's order.", "Spin–orbit coupling is left out, which can move the gradients at and beside Pt. In our tests it moved some heavy elements' by next to nothing, and Bi's in Bi₂Se₃ by over half."], "caution": "Some of these results are doubtful; see the notes after them.", "structure": {"cell": {"a": 4.358, "c": 11.142}, "sites": [["La", "2g", 0, 0.5, 0.2706], ["Y", "1a", 0, 0, 0], ["Pt", "1b", 0.5, 0.5, 0], ["Pt", "2g", 0, 0.5, 0.6119], ["Ge", "1c", 0.5, 0.5, 0.5], ["Ge", "1d", 0, 0, 0.5], ["Ge", "2g", 0, 0.5, 0.8367]], "relaxed_in": "r²SCAN", "starting_structure": "a calculated one from the Alexandria database"}, "values": {"sites": {"La": {"Vzz_1e21_V_per_m2": 7.35, "asymmetry": 0.47, "isotope": "139La", "quadrupole_coupling_size_MHz": 36.6, "highest_NQR_line_MHz": 7.66}, "Y": {"Vzz_1e21_V_per_m2": 0.74, "asymmetry": 0.0}, "Pt1": {"Vzz_1e21_V_per_m2": -4.26, "asymmetry": 0.0, "Vzz_axis": "along c"}, "Pt2": {"Vzz_1e21_V_per_m2": -7.19, "asymmetry": 0.27, "Vzz_axis": "along c (towards a neighbouring Ge)"}, "Ge1": {"Vzz_1e21_V_per_m2": -6.79, "asymmetry": 0.0, "isotope": "73Ge", "quadrupole_coupling_size_MHz": 32.2, "highest_NQR_line_MHz": 5.36}, "Ge2": {"Vzz_1e21_V_per_m2": -8.04, "asymmetry": 0.0, "isotope": "73Ge", "quadrupole_coupling_size_MHz": 38.1, "highest_NQR_line_MHz": 6.35}, "Ge3": {"Vzz_1e21_V_per_m2": -12.2, "asymmetry": 0.81, "isotope": "73Ge", "quadrupole_coupling_size_MHz": 57.9, "highest_NQR_line_MHz": 9.11}}}, "ground_state": {"method": "r²SCAN", "program": "dft", "energy_above_hull_meV_per_atom": 110, "magnetic_order": "none"}, "notes_on_the_results": {"notes": ["By Löwdin's projections in the DFT code, Pt1's d orbitals hold 9.00 electrons, and dxy + dx²−y² − (dxz + dyz)/2 − dz² is +0.03, with z along the axis of Vzz; Pt2's d orbitals hold 8.93 electrons, and dxy + dx²−y² − (dxz + dyz)/2 − dz² is −0.06, with z along the axis of Vzz. These counts move charge from anions to cations, so they compare only between sites with like neighbours, and to about 0.03 electron. A positive imbalance makes Vzz more positive, but uneven p orbitals, which aren't counted, often outweigh it.", "The gradient at Pt1 and Pt2 is what is left of large parts that cancel.", "At La, Y, Ge1, Ge2 and Ge3, a coarser mesh of k-points may change the gradient by up to a quarter, or by 0.04 × 10²¹ V/m² where it is small.", "We haven't compared a gradient at Pt1 and Pt2 with measurement, so the known error doesn't cover it.", "Where the asymmetry is near 1, Vzz's sign and axis say little."]}, "run_times": {"this_property": ["r²SCAN single point with electric field gradients (10 atoms, 1,960 k-points): 2.6 min on 4 vCPUs (Intel Xeon).", "r²SCAN single point with electric field gradients on a coarser k-mesh as a check (10 atoms, 864 k-points): 1.9 min on 4 vCPUs (Intel Xeon).", "r²SCAN single point (10 atoms, 384 k-points): 60 s on 4 vCPUs (Intel Xeon).", "Together these used 22 vCPU-minutes."]}}